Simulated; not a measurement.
{"subject": "Diffusion of one Cu adatom on Fe(110)", "series": ["Adatoms on Fe(110), in which the adatom changes", "Cu adatoms on metals' bcc (110) faces, in which the substrate's metal changes"], "substrate": "The cell has Fe₆₄ and one adatom, in 9.91 × 9.91 Å at 109°, and is 21.6 Å high. It was cut from the bcc crystal (a = 2.861 Å in RPBE), with close-packed rows along x, and its lowest 32 atoms are held. In RPBE the slab's moments of over 0.3 μB are all parallel. The clean slab was relaxed in each semilocal method, also from one random shake, which found nothing lower by over 0.02 eV. No other reconstruction was tried, whatever the real face does.", "method": {"RPBE": "Plane-wave PAW in the DFT code, with a cutoff of 420 eV (the middle of a smooth one), 3 × 3 k-points centred on Γ, Gaussian smearing of 0.15 eV extrapolated to zero, and a dipole correction. Spin is collinear, with a free moment. Each site and saddle is converged to 0.03 eV/Å on DFT's own forces, and each saddle's DFT curvature along its path is negative or nearly zero, unless a doubt says otherwise. Forces had an SCF tolerance of 1e-6 eV an atom, which is looser than the default. Each energy had the default, and the program's search for lower electronic states. In a magnetic slab that search keeps the order of the slab's moments.", "r²SCAN+rVV10": "Converged in the same way at its own lattice constant (-0.2%), with a cutoff of 510 eV. Its points began at RPBE's, and it had no search of its own for other sites or paths.", "search": "The learned potential PET-OMat-S v1.0.0, corrected to this case's 9 RPBE points, proposed the structures. From 6 unlike places it found 1 site and traced 2 paths between sites, and 2 exchanges with one surface atom, of which DFT followed the lowest if it came within about 0.6 eV of the hops. Every energy here is DFT's, but which sites a saddle joins, and the stability of each point in other directions, rest on that corrected potential. An exchange that DFT didn't follow can still end far below the adatom's lowest site.", "left_out": "The energies have no zero-point or thermal part, and no spin–orbit coupling. The cell is neutral, and the surface has no defects but those named."}, "known_errors": ["Against 87 measured barriers on flat faces, mostly of metals, r²SCAN+rVV10's median error is 26% (0.08 eV), more often too high than too low, which misses our mark of 20%. Between cases that share an adatom or a substrate and differ by over 0.1 eV, it has the right order in 169 of 186 pairs, with a mean error of 47% of the mean difference. The measurements have errors too, and those of different laboratories sometimes differ severalfold. On the 67 that all three have, the median errors are 25% in r²SCAN+rVV10, 26% in PBEsol and 19% in RPBE.", "Against 26 measured adsorption energies of metal atoms, nearly all on metals, r²SCAN+rVV10's median error is 26% (0.53 eV; always guessing the measured median gives 15%), and it binds too strongly in 21. That misses our mark of 10%.", "A harder search from other starts, begun on another potential, was made for 24 random cases of this sort. It changed none of 31 barriers by over 0.03 eV, and 2 more had a value in only one of the searches. Rearranged structures are only met by chance, and it met one over 0.1 eV below the usual search's lowest in 1 of those cases. In one its lowest site was 1.6 eV (20%) higher.", "In 15 random cases on flat metals, two more layers with a finer k-mesh and more vacuum changed barriers by a mean of 0.01 eV (2% of their mean size) and at most 0.03 eV, and adsorption energies by a mean of 0.04 eV (1% or less of their mean size) and at most 0.14 eV. In 1 case the larger cell gave no barrier. In one more the two cells' lowest sites were unlike structures, 2.8 eV apart.", "In 11 random cases on flat metals, a wider cell changed barriers by a mean of 0.01 eV (3% of their mean size) and at most 0.07 eV, and adsorption energies by a mean of 0.04 eV (1% of their mean size) and at most 0.11 eV. In one more the two cells' lowest sites were unlike structures, 1.1 eV apart."], "meanings": "An adsorption energy is from the clean slab and the free atom, and is negative where the atom binds. A barrier for hopping is the highest saddle on the lowest route that was found from the adatom's lowest site to a copy of it, less that site's energy. A structure counts as rearranged, and not as a site, if an atom of the slab has left its place, or if the adatom lies over 2 Å below where it would touch the slab from above (by covalent radii).", "energies_eV": {"barrier for hopping, in the easiest direction": {"RPBE": 0.209, "r²SCAN+rVV10": 0.246}, "adsorption energy": {"RPBE": -2.933, "r²SCAN+rVV10": -3.79}}, "rates_per_second": {"about": "At 25, 100, 250 and 400 °C, for crossing one copy of that saddle from the site that its barrier counts from, by transition-state theory with no tunnelling or recrossing. Every method takes RPBE's prefactors, which treat the adatom alone, on a held slab, as a quantum harmonic oscillator. The prefactors haven't been checked against measurements, and an error of 0.1 eV in a barrier changes a rate 49-fold at 25 °C and 5.6-fold at 400 °C.", "hopping, in the easiest direction": {"prefactor": "1.7e12, 1.7e12, 1.7e12, 1.7e12 (from vibrations of 1.6, 3.0 and 5.1 THz at the site, and 2.8 and 5.3 THz across the saddle)", "RPBE": "4.9e8, 2.5e9, 1.6e10, 4.6e10", "r²SCAN+rVV10": "1.2e8, 8.0e8, 7.2e9, 2.4e10"}}, "routes_in_RPBE": {"barrier for hopping, in the easiest direction": "Routes of this height span the whole plane. On the corrected potential one of them has 1 move, of 2.5 Å, and advances by (-0.8, 2.3) Å."}, "sites_and_saddles_in_RPBE": {"lowest site": {"place": "a long bridge (the lattice's own site)", "nearest_neighbours_A": "2 Fe at 2.43, 1 Fe at 2.66, 1 Fe at 2.69", "height_over_the_clean_slab's_outermost_atom_A": 1.85, "most_displaced_atom_of_the_slab": "Fe, by 0.09 Å", "adatom's_Bader_charge_e": -0.12, "adatom's_Hirshfeld_moment_muB_along_the_top_layer's": 0.16, "change_in_the_work_function_eV": -0.21, "atoms_around_the_adatom_A": "Cu 0.00 0.00 0.00; Fe -0.86 -1.24 -1.90; Fe 0.89 1.22 -1.90; Fe -1.60 1.13 -1.81; Fe 1.63 -1.15 -1.80; Fe 0.01 -0.01 -3.89; Fe -3.30 -1.19 -1.84; Fe 0.02 3.51 -1.84; Fe 0.01 -3.53 -1.84; Fe 3.33 1.17 -1.84"}, "saddle of the hop": {"energy_over_the_lowest_site_eV": 0.209, "place": "a short bridge", "nearest_neighbours_A": "2 Fe at 2.38", "height_over_the_clean_slab's_outermost_atom_A": 1.94, "most_displaced_atom_of_the_slab": "Fe, by 0.08 Å", "adatom's_Bader_charge_e": -0.09, "adatom's_Hirshfeld_moment_muB_along_the_top_layer's": 0.13, "change_in_the_work_function_eV": -0.24, "adatom's_rough_share_of_the_motion_along_the_path": 0.97, "atoms_around_the_adatom_A": "Cu 0.00 0.00 0.00; Fe -1.27 0.00 -2.01; Fe 1.28 0.00 -2.01; Fe 0.42 2.30 -1.87; Fe -0.41 -2.30 -1.87; Fe -2.07 2.33 -1.91; Fe 2.07 -2.33 -1.91; Fe -0.41 1.18 -3.98; Fe 0.41 -1.18 -3.98; Fe -2.89 -2.33 -1.93; Fe 2.89 2.33 -1.93; Fe -3.72 0.00 -1.94; Fe 3.72 0.00 -1.94"}}, "clean_surface": {"work_function_eV": {"RPBE": 4.62, "r²SCAN+rVV10": 4.99}, "top_layer's_d_band_centre_from_the_Fermi_level_eV": {"RPBE": {"Fe": -0.7}}, "largest_Hirshfeld_moment_of_an_atom_muB": {"RPBE": 2.73, "r²SCAN+rVV10": 2.88}}, "free_atom": {"moment_muB": {"RPBE": 1.0, "r²SCAN+rVV10": 1.0}}, "run_times": ["r²SCAN+rVV10 relaxation of a bulk metal in the DFT code (1 atoms): 10 s on 8 vCPUs (AMD EPYC).", "r²SCAN+rVV10 relaxation of a clean slab (64 atoms): 313 s on 16 vCPUs (AMD EPYC).", "RPBE relaxation of a bulk metal in the DFT code (1 atoms): 7 s on 8 vCPUs (AMD EPYC).", "RPBE relaxation of a clean slab, 2 runs (64 atoms): 170 to 349 s each on 16 vCPUs (Intel Xeon).", "search for sites and paths on the learned potential PET-OMat-S v1.0.0 (65 atoms): 147 s on 8 vCPUs (AMD EPYC).", "RPBE single points that steer the search in the DFT code, 3 runs (65 atoms): 10 to 15 s each on one H100.", "search for sites and paths on the learned potential PET-OMat-S v1.0.0, corrected to the DFT points so far, 2 runs (65 atoms): 163 to 189 s each on 8 vCPUs (AMD EPYC).", "RPBE points that settle a minimum, and its search for lower states, in the DFT code (65 atoms): 26 s on one H100.", "RPBE points that settle a saddle, and its search for lower states, in the DFT code (65 atoms): 44 s on one H100.", "RPBE single point of a clean slab, with the search for lower states, in the DFT code (64 atoms): 142 s on 16 vCPUs (AMD EPYC).", "RPBE states of a free atom in the DFT code (1 atoms): 11 s on 8 vCPUs (AMD EPYC).", "RPBE single points for the adatom's vibrations in the DFT code, 2 runs (65 atoms): 28 to 46 s each on one H100.", "r²SCAN+rVV10 single point of a clean slab, with the search for lower states, in the DFT code (64 atoms): 958 s on 16 vCPUs (Intel Xeon).", "r²SCAN+rVV10 states of a free atom in the DFT code (1 atoms): 30 s on 8 vCPUs (AMD EPYC).", "r²SCAN+rVV10 points that settle a minimum, and its search for lower states, in the DFT code (65 atoms): 33 s on one H100.", "r²SCAN+rVV10 points that settle a saddle, and its search for lower states, in the DFT code (65 atoms): 40 s on one H100."]}